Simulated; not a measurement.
{"formula": "K2CuPdF6", "space_group": "I4/mmm", "property": "effective masses", "method": {"name": "r²SCAN without spin–orbit coupling or phonons, as the bare bands' conductivity masses, averaged over each edge's carriers at 300 K", "program": "The DFT code and BoltzTraP2 26.3.1", "known_error": "We have no test on magnets, whose masses depend strongly on the functional."}, "notes": ["A carrier's mass is the harmonic mean over directions.", "The distance to the next band is the least at one k-point, among the states within 0.1 eV of the edge.", "The moments are held in their order, which a real crystal may have lost at 300 K. Another order, even of nearly the same energy, can halve or double a heavy mass.", "The remaining notes are on the crystal's structure and ground state.", "r²SCAN can choose the wrong magnetic order, or give one to a crystal that really has none."], "caution": "Some of these results are doubtful; see the notes after them.", "structure": {"cell": {"a": 5.754, "c": 8.619}, "sites": [["K", "4d", 0, 0.5, 0.25], ["Cu", "2a", 0, 0, 0], ["Pd", "2b", 0, 0, 0.5], ["F", "4e", 0, 0, 0.2532], ["F", "8h", 0.2356, 0.2356, 0]], "relaxed_in": "r²SCAN", "starting_structure": "a calculated one from the Open Quantum Materials Database"}, "values": {"electron_mass_mₑ": 2.4, "electron_masses_by_direction_mₑ": {"in the ab plane": 1.7, "along c": 15}, "electron_density_of_states_mass_mₑ": 6.3, "effective_density_of_conduction_states_at_300_K_per_cm3": 4e+20, "distance_to_the_next_conduction_band_of_its_spin_eV": 0.21, "hole_mass_mₑ": 1.2, "hole_masses_by_direction_mₑ": {"in the ab plane": 3.2, "along c": 0.56}, "hole_density_of_states_mass_mₑ": 1.8, "effective_density_of_valence_states_at_300_K_per_cm3": 6.1e+19, "distance_to_the_next_valence_band_of_its_spin_eV": 0.52}, "ground_state": {"method": "r²SCAN", "program": "dft", "energy_above_hull_meV_per_atom": 7, "magnetic_order": "antiferromagnetic"}, "notes_on_the_results": {"notes": ["The gap of these bands, 0.90 eV, is well under HSE06's, 3.27, but HSE06 can overstate the gaps of such compounds, so either may be the nearer.", "The magnetic cell is twice as large as the crystal's primitive cell. That folds the bands, so the next band can be the same one, brought from another wavevector.", "The remaining notes are on the crystal's structure and ground state.", "The crystal's relaxation began in space group Fm-3m with 10 atoms in the primitive cell, and didn't keep that symmetry.", "Against the structure on which the magnetic orders were first compared, the lowest one's relaxation strains the crystal by up to 4.2% and shifts atoms by up to 0.09 Å.", "Without a U, the gap in r²SCAN of a compound with moments on an open d shell can be several times too narrow."]}, "run_times": {"this_property": ["r²SCAN single point with band energies, 5 runs (20 atoms, 150 k-points, spin-polarised): from 10 s (bands at 30 k-points) to 56 s (bands at 320 k-points) on 16 vCPUs, summing to 2.3 min.", "BoltzTraP2, band interpolation and Boltzmann transport (20 atoms, 8 bands, 452 irreducible k-points): 6 s on 4 vCPUs (Intel Xeon).", "Together these used 37 vCPU-minutes."]}}